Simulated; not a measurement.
{"subject": "Diffusion of one Au adatom on Rh(111) under 1.5% of biaxial tension", "series": ["Adatoms on Rh(111) under 1.5% of biaxial tension, in which the adatom changes", "Au adatoms on Rh(111), under strain, in which the biaxial strain changes"], "substrate": "The cell has Rh₆₄ and one adatom, in 10.85 × 10.85 Å at 60°, and is 22.1 Å high. It was cut from the fcc crystal (a = 3.780 Å in PBEsol), with close-packed rows along x, and its lowest 32 atoms are held. The clean slab was relaxed in each semilocal method, also from one random shake, which found nothing lower by over 0.02 eV. No other reconstruction was tried, whatever the real face does.", "method": {"PBEsol": "Plane-wave PAW in the DFT code, with a cutoff of 420 eV (the middle of a smooth one), 3 × 3 k-points centred on Γ, Gaussian smearing of 0.15 eV extrapolated to zero, and a dipole correction. Sites and saddles were run without spin, unless a test of each found a lower magnetic state. Each site and saddle is converged to 0.03 eV/Å on DFT's own forces, and each saddle's DFT curvature along its path is negative or nearly zero, unless a doubt says otherwise. Forces had an SCF tolerance of 1e-6 eV an atom, which is looser than the default. Each energy had the default, and the program's search for lower electronic states. In a magnetic slab that search keeps the order of the slab's moments.", "r²SCAN+rVV10": "Converged in the same way at its own lattice constant (+0.2%), with a cutoff of 450 eV. Its points began at PBEsol's, and it had no search of its own for other sites or paths.", "RPBE": "Converged in the same way at its own lattice constant (+1.9%), with a cutoff of 420 eV. Its points began at PBEsol's, and it had no search of its own for other sites or paths.", "search": "The learned potential PET-MAD-S v1.6.0, corrected to this case's 9 PBEsol points, proposed the structures. From 6 unlike places it found 2 sites and traced 2 paths between sites, and 4 exchanges with one surface atom, of which DFT followed the lowest if it came within about 0.6 eV of the hops. Every energy here is DFT's, but which sites a saddle joins, and the stability of each point in other directions, rest on that corrected potential. An exchange that DFT didn't follow can still end far below the adatom's lowest site.", "left_out": "The energies have no zero-point or thermal part, and no spin–orbit coupling. The cell is neutral, and the surface has no defects but those named."}, "known_errors": ["No measurement on a strained, capped, alloyed or partly covered metal was compared. Against 87 measured barriers on flat faces, mostly of metals, r²SCAN+rVV10's median error is 26% (0.08 eV), more often too high than too low, which misses our mark of 20%. Between cases that share an adatom or a substrate and differ by over 0.1 eV, it has the right order in 169 of 186 pairs, with a mean error of 47% of the mean difference. The measurements have errors too, and those of different laboratories sometimes differ severalfold. On the 67 that all three have, the median errors are 25% in r²SCAN+rVV10, 26% in PBEsol and 19% in RPBE.", "Against 26 measured adsorption energies of metal atoms, nearly all on metals, r²SCAN+rVV10's median error is 26% (0.53 eV; always guessing the measured median gives 15%), and it binds too strongly in 21. That misses our mark of 10%.", "A harder search from other starts, begun on another potential, was made for 24 random cases of this sort. It changed none of 31 barriers by over 0.03 eV, and 2 more had a value in only one of the searches. Rearranged structures are only met by chance, and it met one over 0.1 eV below the usual search's lowest in 1 of those cases. In one its lowest site was 1.6 eV (20%) higher.", "In 15 random cases on flat metals, two more layers with a finer k-mesh and more vacuum changed barriers by a mean of 0.01 eV (2% of their mean size) and at most 0.03 eV, and adsorption energies by a mean of 0.04 eV (1% or less of their mean size) and at most 0.14 eV. In 1 case the larger cell gave no barrier. In one more the two cells' lowest sites were unlike structures, 2.8 eV apart.", "In 11 random cases on flat metals, a wider cell changed barriers by a mean of 0.01 eV (3% of their mean size) and at most 0.07 eV, and adsorption energies by a mean of 0.04 eV (1% of their mean size) and at most 0.11 eV. In one more the two cells' lowest sites were unlike structures, 1.1 eV apart."], "meanings": "An adsorption energy is from the clean slab and the free atom, and is negative where the atom binds. A barrier for hopping is the highest saddle on the lowest route that was found from the adatom's lowest site to a copy of it, less that site's energy. A structure counts as rearranged, and not as a site, if an atom of the slab has left its place, or if the adatom lies over 2 Å below where it would touch the slab from above (by covalent radii).", "doubts": ["Some of these results are doubtful; see the notes after them."], "energies_eV": {"barrier for hopping, in the easiest direction": {"PBEsol": 0.144, "r²SCAN+rVV10": 0.135, "RPBE": 0.112}, "adsorption energy": {"PBEsol": -3.412, "r²SCAN+rVV10": -3.495, "RPBE": -2.476}}, "agreement_between_methods": ["The barrier for hopping spans 0.032 eV among these 3 methods, or 25% of their mean size.", "The adsorption energy spans 1.019 eV among these 3 methods, or 33% of their mean size.", "They agree on the sign of each energy that more than one of them gives."], "rates_per_second": {"about": "At 25, 100, 250 and 400 °C, for crossing one copy of that saddle from the site that its barrier counts from, by transition-state theory with no tunnelling or recrossing. Every method takes PBEsol's prefactors, which treat the adatom alone, on a held slab, as a quantum harmonic oscillator. The prefactors haven't been checked against measurements, and an error of 0.1 eV in a barrier changes a rate 49-fold at 25 °C and 5.6-fold at 400 °C.", "hopping, in the easiest direction": {"prefactor": "1.2e12, 1.2e12, 1.2e12, 1.2e12 (from vibrations of 1.5, 1.5 and 3.6 THz at the site, and 2.0 and 3.7 THz across the saddle)", "note": "The barrier is under 3 kT from 250 °C in r²SCAN+rVV10 and RPBE, and from 400 °C in PBEsol. The motion is then no longer by separate hops, and the rate is only a scale.", "PBEsol": "4.3e9, 1.3e10, 4.8e10, 9.8e10", "r²SCAN+rVV10": "6.2e9, 1.8e10, 5.9e10, 1.1e11", "RPBE": "1.5e10, 3.6e10, 9.8e10, 1.7e11", "fastest_over_slowest": "3.5, 2.7, 2, 1.7"}}, "routes_in_PBEsol": {"barrier for hopping, in the easiest direction": "Routes of this height span the whole plane. On the corrected potential one of them has 2 moves, of 1.6 and 1.6 Å, and advances by (1.4, 2.4) Å."}, "sites_and_saddles_in_PBEsol": {"lowest site": {"place": "an fcc hollow (above no atom of the second layer)", "nearest_neighbours_A": "3 Rh at 2.65", "height_over_the_clean_slab's_outermost_atom_A": 2.11, "most_displaced_atom_of_the_slab": "Rh, by 0.05 Å", "adatom's_Bader_charge_e": -0.16, "adatom's_Hirshfeld_moment_muB": 0.0, "change_in_the_work_function_eV": -0.22, "atoms_around_the_adatom_A": "Au 0.00 0.00 0.00; Rh 1.39 -0.80 -2.10; Rh 0.00 1.61 -2.10; Rh -1.40 -0.80 -2.10; Rh 2.72 1.57 -2.10; Rh -2.72 1.57 -2.10; Rh 0.00 -3.14 -2.10"}, "saddle of the hop": {"energy_over_the_lowest_site_eV": 0.144, "place": "a bridge", "nearest_neighbours_A": "2 Rh at 2.58, 1 Rh at 3.08", "height_over_the_clean_slab's_outermost_atom_A": 2.14, "most_displaced_atom_of_the_slab": "Rh, by 0.07 Å", "adatom's_Bader_charge_e": -0.16, "adatom's_Hirshfeld_moment_muB": 0.0, "change_in_the_work_function_eV": -0.21, "adatom's_rough_share_of_the_motion_along_the_path": 0.98, "atoms_around_the_adatom_A": "Au 0.00 0.00 0.00; Rh 0.66 -1.26 -2.15; Rh -0.77 1.20 -2.15; Rh 1.96 1.13 -2.10; Rh -2.08 -1.20 -2.11; Rh 0.62 3.51 -2.14; Rh 3.35 -1.22 -2.14"}, "other site 1": {"energy_over_the_lowest_site_eV": 0.059, "place": "an hcp hollow (above an atom of the second layer)", "nearest_neighbours_A": "3 Rh at 2.65", "height_over_the_clean_slab's_outermost_atom_A": 2.13, "most_displaced_atom_of_the_slab": "Rh, by 0.04 Å", "adatom's_Bader_charge_e": -0.16, "adatom's_Hirshfeld_moment_muB": 0.0, "change_in_the_work_function_eV": -0.21, "atoms_around_the_adatom_A": "Au 0.00 0.00 0.00; Rh -1.38 0.80 -2.11; Rh 0.00 -1.60 -2.11; Rh 1.39 0.80 -2.11; Rh -2.72 -1.57 -2.12; Rh 0.00 3.15 -2.12; Rh 2.72 -1.57 -2.12"}}, "clean_surface": {"work_function_eV": {"PBEsol": 5.25, "r²SCAN+rVV10": 5.15, "RPBE": 4.92}, "top_layer's_d_band_centre_from_the_Fermi_level_eV": {"PBEsol": {"Rh": -1.77}}, "largest_Hirshfeld_moment_of_an_atom_muB": {"PBEsol": 0.0, "r²SCAN+rVV10": 0.61, "RPBE": 0.0}}, "free_atom": {"moment_muB": {"PBEsol": 1.0, "r²SCAN+rVV10": 1.0, "RPBE": 1.0}}, "notes_on_the_results": {"doubts": ["The clean slab is magnetic in r²SCAN+rVV10 (up to 0.61 μB on an atom), but not in PBEsol and RPBE. That magnetism may be an error of the functional, which its values then carry."]}, "run_times": ["r²SCAN+rVV10 relaxation of a bulk metal in the DFT code (1 atoms): 9 s on 8 vCPUs (AMD EPYC).", "r²SCAN+rVV10 relaxation of a clean slab (64 atoms): 1,048 s on 16 vCPUs (AMD EPYC).", "PBEsol relaxation of a bulk metal in the DFT code (1 atoms): 8 s on 8 vCPUs (AMD EPYC).", "PBEsol relaxation of a clean slab, 2 runs (64 atoms): 45 to 231 s each on 16 vCPUs (AMD EPYC).", "search for sites and paths on the learned potential PET-MAD-S v1.6.0 (65 atoms): 150 s on 8 vCPUs (AMD EPYC).", "PBEsol single points that steer the search in the DFT code, 2 runs (65 atoms): 13 to 14 s each on one H100.", "search for sites and paths on the learned potential PET-MAD-S v1.6.0, corrected to the DFT points so far, 2 runs (65 atoms): 179 to 205 s each on 8 vCPUs (AMD EPYC, Intel Xeon).", "PBEsol points that settle a minimum, and its search for lower states, in the DFT code, 2 runs (65 atoms): 28 s each on one H100.", "PBEsol points that settle a saddle, and its search for lower states, in the DFT code (65 atoms): 36 s on one H100.", "PBEsol single point of a clean slab, with the search for lower states, in the DFT code (64 atoms): 349 s on 16 vCPUs (AMD EPYC).", "PBEsol states of a free atom in the DFT code (1 atoms): 10 s on 8 vCPUs (AMD EPYC).", "PBEsol single points for the adatom's vibrations in the DFT code, 2 runs (65 atoms): 21 to 26 s each on one H100.", "r²SCAN+rVV10 single point of a clean slab, with the search for lower states, in the DFT code (64 atoms): 357 s on 16 vCPUs (AMD EPYC).", "r²SCAN+rVV10 states of a free atom in the DFT code (1 atoms): 21 s on 8 vCPUs (AMD EPYC).", "r²SCAN+rVV10 points that settle a minimum, and its search for lower states, in the DFT code, 2 runs (65 atoms): 33 to 34 s each on one H100.", "r²SCAN+rVV10 points that settle a saddle, and its search for lower states, in the DFT code (65 atoms): 51 s on one H100.", "RPBE relaxation of a bulk metal in the DFT code (1 atoms): 8 s on 8 vCPUs (AMD EPYC).", "RPBE relaxation of a clean slab, 2 runs (64 atoms): 99 to 370 s each on 16 vCPUs (AMD EPYC, Intel Xeon).", "RPBE single point of a clean slab, with the search for lower states, in the DFT code (64 atoms): 243 s on 16 vCPUs (AMD EPYC).", "RPBE states of a free atom in the DFT code (1 atoms): 9 s on 8 vCPUs (AMD EPYC).", "RPBE points that settle a minimum, and its search for lower states, in the DFT code, 2 runs (65 atoms): 29 s each on one H100.", "RPBE points that settle a saddle, and its search for lower states, in the DFT code (65 atoms): 38 s on one H100."]}